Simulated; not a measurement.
{"formula": "TaRu7", "space_group": "P-6m2", "property": "shifts of the vibrations at Γ with pressure", "method": {"name": "harmonic modes at Γ, from force constants by perturbation theory in r²SCAN, in cells with 2% less and more volume, with the shape and atoms relaxed", "program": "The DFT code, with our own scripts for the modes and their slopes", "known_error": "In our only test on a metal, Sb, the slope was nearly twice the measured one, while in 14 insulators without moments, half of 62 measured slopes, all under 10 cm⁻¹ per GPa, were met within 0.4."}, "notes": ["A Grüneisen parameter is −d ln ν/d ln V, and a slope is that times the frequency over the bulk modulus, both at zero pressure and 0 K.", "In our tests, two codes' Grüneisen parameters differed by up to 0.15 for lines above 170 cm⁻¹, and mostly by up to 0.4 for those from 90 to 150, and none under 90 was compared. For a line near 90 cm⁻¹ that pressure softens fast, they were −5.9 and −4.4.", "The k-points can move a metal's low modes far: in our tests a denser mesh raised one by half in one metal, and made a large imaginary one real in another.", "The values leave out spin–orbit coupling."], "caution": "Some of these results are doubtful; see the notes after them.", "structure": {"cell": {"a": 5.467, "c": 4.331}, "sites": [["Ta", "1a", 0, 0, 0], ["Ru", "1d", "1/3", "2/3", 0.5], ["Ru", "3j", 0.4965, 0.5035, 0], ["Ru", "3k", 0.8284, 0.1716, 0.5]], "relaxed_in": "r²SCAN", "starting_structure": "an ordered model of a disordered alloy, made by putting other elements into a structure from the Materials Project or the Crystallography Open Database and relaxing it with the learned potential PET-OMat"}, "values": {"highest_mode_slope_cm-1_per_GPa": 2.1, "highest_mode_gruneisen_parameter": 2.91, "least_gruneisen_parameter_of_modes_from_50_cm-1": 1.8, "modes": [{"frequency_cm-1": 100, "symmetry": "E′", "allowed_in": "Raman and infrared", "gruneisen_parameter": 3.8, "slope_cm-1_per_GPa": 1.2, "kinetic_energy_and_motion": "Ru 72%, Ta 28%"}, {"frequency_cm-1": 129, "symmetry": "A2″", "allowed_in": "infrared", "gruneisen_parameter": 2.4, "slope_cm-1_per_GPa": 1.0, "kinetic_energy_and_motion": "Ta 67%, Ru 33%"}, {"frequency_cm-1": 131, "symmetry": "A2′", "allowed_in": "neither Raman nor infrared", "gruneisen_parameter": 2.1, "slope_cm-1_per_GPa": 0.9, "kinetic_energy_and_motion": "Ru 100%"}, {"frequency_cm-1": 139, "symmetry": "E′", "allowed_in": "Raman and infrared", "gruneisen_parameter": 4.4, "slope_cm-1_per_GPa": 1.9, "kinetic_energy_and_motion": "Ru 83%, Ta 17%"}, {"frequency_cm-1": 153, "symmetry": "E″", "allowed_in": "Raman", "gruneisen_parameter": 1.8, "slope_cm-1_per_GPa": 0.9, "kinetic_energy_and_motion": "Ru 100%"}, {"frequency_cm-1": 161, "symmetry": "E′", "allowed_in": "Raman and infrared", "gruneisen_parameter": 2.0, "slope_cm-1_per_GPa": 1.0, "kinetic_energy_and_motion": "Ru 93%"}, {"frequency_cm-1": 182, "symmetry": "E″", "allowed_in": "Raman", "gruneisen_parameter": 2.73, "slope_cm-1_per_GPa": 1.6, "kinetic_energy_and_motion": "Ru 100%"}, {"frequency_cm-1": 187, "symmetry": "A1′", "allowed_in": "Raman", "gruneisen_parameter": 2.6, "slope_cm-1_per_GPa": 1.6, "kinetic_energy_and_motion": "Ru 100%"}, {"frequency_cm-1": 188, "symmetry": "A2′", "allowed_in": "neither Raman nor infrared", "gruneisen_parameter": 2.07, "slope_cm-1_per_GPa": 1.2, "kinetic_energy_and_motion": "Ru 100%"}, {"frequency_cm-1": 193, "symmetry": "A2″", "allowed_in": "infrared", "gruneisen_parameter": 2.19, "slope_cm-1_per_GPa": 1.4, "kinetic_energy_and_motion": "Ru 91%"}, {"frequency_cm-1": 195, "symmetry": "E′", "allowed_in": "Raman and infrared", "gruneisen_parameter": 2.14, "slope_cm-1_per_GPa": 1.3, "kinetic_energy_and_motion": "Ru 82%, Ta 18%"}, {"frequency_cm-1": 223, "symmetry": "E′", "allowed_in": "Raman and infrared", "gruneisen_parameter": 2.14, "slope_cm-1_per_GPa": 1.5, "kinetic_energy_and_motion": "Ru 90%"}, {"frequency_cm-1": 228, "symmetry": "A1′", "allowed_in": "Raman", "gruneisen_parameter": 2.69, "slope_cm-1_per_GPa": 2.0, "kinetic_energy_and_motion": "Ru 100%"}, {"frequency_cm-1": 229, "symmetry": "A2″", "allowed_in": "infrared", "gruneisen_parameter": 2.91, "slope_cm-1_per_GPa": 2.1, "kinetic_energy_and_motion": "Ru 97%"}], "bulk_modulus_GPa": 312, "percent_change_of_axes_for_1_percent_of_volume": {"a": 0.35, "c": 0.3}}, "ground_state": {"method": "r²SCAN", "program": "dft", "energy_above_hull_meV_per_atom": 39, "magnetic_order": "none"}, "notes_on_the_results": {"notes": ["If it's really a metal, free electrons largely hide the infrared lines.", "A separate calculation of its harmonic spectrum, by frozen waves, found no imaginary mode at its own wavevectors."]}, "run_times": {"this_property": ["r²SCAN relaxation in a fixed cell, 5 runs (8 atoms, 972 k-points): from 8 s to 15 s (both of those: 3 steps) on 16 vCPUs (AMD EPYC), summing to 59 s.", "r²SCAN DFPT Γ-point phonons with their ground state, 3 runs (8 atoms, 972 k-points): 10 to 12 min each on 16 vCPUs (AMD EPYC), summing to 34 min.", "Together these used 9.2 vCPU-hours."]}}